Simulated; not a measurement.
{"formula": "YFe7Co5", "space_group": "Imm2", "property": "relaxed structure and formation energy", "method": {"name": "r²SCAN", "program": "dft", "known_error": "On magnetic metals in our tests, it missed measured formation enthalpies by 0.08 eV per atom and volumes by 2% on average. Its competing phases and elements may have used any of our builds. Put on one zero, their energies agreed within 0.13 meV per atom in nine of ten, but about one magnetic run in fifty ended in another state."}, "notes": ["A learned potential took the relaxation's first steps, and DFT finished it. No distortion of lower symmetry was looked for, except any that an order of spins or orbitals brings, so the crystal may be unstable against one.", "The hull is built from a list of measured and predicted phases of these elements, in the same method. Most of those were relaxed by a learned potential and then loosely by DFT, which in a few left the potential's cell as it was.", "In our tests the cohesive energies of 22 transition metals missed by 0.4 eV per atom on average, and a compound carries its elements' errors in proportion.", "The states at the Fermi level are averaged over about 0.1 eV.", "A label such as Fe1 counts that element's sites, in the structure's order.", "The formation energy is relative to hcp Y (ferromagnetic in r²SCAN, unlike the real metal; the moments lower that metal by about 40 meV per Y atom), ferromagnetic bcc Fe and ferromagnetic fcc Co (lower in r²SCAN than its usual form).", "Our list of phases has no other structure of this formula, so none was compared.", "r²SCAN puts the magnetic metals Cr, Fe and Co too low in energy beside many of their compounds, so one that has been made can seem unstable, most of all where that element is among its competing phases. In our tests, the formation energies of CoSb, Co₂P, Zr₂Co, HfCo₂, FeGe, FeSi and Cr₃Si lay about 0.1 to 0.2 eV per atom above measured ones, but those of Pt's alloys with Cr or Fe (CrPt₃, FePt, FePt₃ and Fe₃Pt) lay about as far below.", "r²SCAN can give a metal moments that are too large, or that the real one lacks, and can choose the wrong order."], "values": {"formation_energy_eV_per_atom": -0.097, "energy_above_hull_meV_per_atom": 85, "cohesive_energy_eV_per_atom": 4.74, "band_gap_eV": 0.0, "states_at_fermi_level_per_eV_per_atom": 0.63, "unenhanced_sommerfeld_coefficient_mJ_per_K2_per_mol_of_atoms": 1.49, "density_g_per_cm3": 7.74, "volume_Å3_per_atom": 12.78, "magnetic_order": "ferromagnetic", "kind_of_order_is_decided_in_this_method": true, "net_moment_μB_per_formula_unit": 27.51, "dimensions_of_bonding": 3, "is_polar": true, "nearest_neighbours_Å": {"Co–Co": 2.34, "Fe–Fe": 2.36, "Fe–Co": 2.42, "Y–Fe": 3.02}, "neighbours": {"Y": "10 Fe (7 at 3.02 and 3 at 3.04 Å) and 10 Co (2 at 3.05 and 8 at 3.20 Å)", "Fe1": "7 Fe (1 at 2.38, 2 at 2.60 and 4 at 2.88 Å), 6 Co (4 at 2.56 and 2 at 2.57 Å) and 1 Y at 3.02 Å", "Fe2": "9 Fe at 2.38 to 2.88 Å, 4 Co at 2.59 Å and 1 Y at 3.04 Å", "Fe3": "4 Co at 2.42 Å, 6 Fe (2 at 2.57, 2 at 2.59 and 2 at 2.72 Å) and 2 Y at 3.04 Å [distorted icosahedron]", "Fe4": "5 Co (4 at 2.42 and 1 at 2.72 Å), 5 Fe (1 at 2.58, 3 at 2.60 and 1 at 2.72 Å) and 2 Y at 3.02 Å [distorted icosahedron]", "Fe5": "8 Fe at 2.36 to 2.88 Å, 5 Co (1 at 2.55, 2 at 2.57 and 2 at 2.59 Å) and 1 Y at 3.02 Å", "Co1": "4 Co at 2.41 Å, 6 Fe (2 at 2.55, 2 at 2.57 and 2 at 2.72 Å) and 2 Y at 3.05 Å [distorted icosahedron]", "Co2": "3 Co (2 at 2.34 and 1 at 2.41 Å), 7 Fe at 2.42 to 2.59 Å and 2 Y at 3.20 Å [icosahedron]"}, "lowest_mixture_of_other_formulas": [{"formula": "Fe9Co7", "space_group": "Pm-3m", "share_of_atoms": 0.615, "formation_energy_eV_per_atom": -0.205, "structure_is_from": "the Materials Project"}, {"formula": "Fe5Co3", "space_group": "Im-3m", "share_of_atoms": 0.308, "formation_energy_eV_per_atom": -0.182, "structure_is_from": "the Materials Project"}, {"formula": "Y", "share_of_atoms": 0.077}], "energy_above_that_mixture_meV_per_atom": 85}, "structure": {"cell": {"a": 4.685, "b": 8.406, "c": 8.434}, "sites": [["Y", "2a", 0, 0, 0], ["Fe", "2a", 0, 0, 0.3578], ["Fe", "2a", 0, 0, 0.6397], ["Fe", "2b", 0, 0.5, 0.2705], ["Fe", "4d", 0, 0.2739, 0.5011], ["Fe", "4d", 0, 0.3595, 0.9997], ["Co", "2b", 0, 0.5, 0.7318], ["Co", "8e", 0.2498, 0.2494, 0.2509]], "relaxed_in": "r²SCAN", "before_relaxation": {"source": "a calculated one from the Alexandria database", "space_group": "Imm2", "cell": {"a": 4.743, "b": 8.364, "c": 8.333}, "sites": [["Y", "2a", 0, 0, 0], ["Fe", "2a", 0, 0, 0.3568], ["Fe", "2a", 0, 0, 0.6406], ["Fe", "2b", 0, 0.5, 0.2715], ["Fe", "4d", 0, 0.275, 0.5006], ["Fe", "4d", 0, 0.3585, 0.9992], ["Co", "2b", 0, 0.5, 0.7267], ["Co", "8e", 0.2498, 0.2497, 0.2506]]}}, "notes_on_the_results": {"notes": ["The relaxed crystal is itself among the listed phases, one from Alexandria."]}, "run_times": {"relaxation_and_ground_state": ["The learned potential PET-OMat, first guess at the structure, which DFT may not use (13 atoms): 7 s on 4 vCPUs (AMD EPYC).", "r²SCAN single point, 27 runs (13 atoms): from 19 s (180 k-points, light settings) to 1.9 min (180 k-points, spin-polarised, light settings) on 4 vCPUs, summing to 30 min.", "r²SCAN single point, 25 runs (spin-polarised): from 13 s to 90 s (both of those: 26 atoms, 90 k-points, light settings) on 16 vCPUs, summing to 14 min.", "r²SCAN relaxation, 3 runs (spin-polarised): from 56 s (13 atoms, 256 k-points, 6 steps) to 65 s (26 atoms, 128 k-points, 7 steps) on 16 vCPUs, summing to 3.0 min.", "r²SCAN single point, 3 runs (13 atoms, 180 k-points, spin-polarised, light settings): 2.1 to 3.3 min each on 4 vCPUs (Intel Xeon), summing to 8.7 min.", "r²SCAN single point with band energies (13 atoms, 540 k-points, bands at 228 k-points, spin-polarised): 72 s on 16 vCPUs (Intel Xeon).", "Together these used 7.4 vCPU-hours."]}}